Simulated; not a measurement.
{"formula": "Al", "space_group": "Fm-3m", "property": "relaxed structure and ground state", "method": {"name": "r²SCANh", "program": "dft", "in_general": "The crystal is relaxed with density functional theory in a plane-wave PAW code, using r²SCANh, a hybrid of r²SCAN with a tenth of exact exchange, with spin. DFT starts from a learned potential's guess (PET-MAD or PET-OMat) where that lies near the starting structure, and from the starting structure too where the guess goes far. A few collinear magnetic orders are tried wherever a moment survives, and the relaxation keeps the starting symmetry unless such an order lowers it. All this is at 0 K, for perfectly ordered crystals, without zero-point energy, spin–orbit coupling, a Hubbard U or long-range dispersion forces. Here r²SCAN relaxes each crystal first and searches its magnetic orders. r²SCANh then relaxes it again on a coarser k-mesh, and its energy is corrected to the usual mesh by the change that r²SCAN shows between the two. That leaves an error of about 2 meV per atom in an insulator, and up to 20 in a metal. Where both functionals give a crystal no moments and a gap of over 0.15 eV, and r²SCAN shows that the coarser mesh displaces its structure, that is corrected in the same way."}, "notes": ["r²SCANh began from r²SCAN's result, and ran on a coarser k-mesh. Its energy is corrected to the usual mesh by the change that r²SCAN shows between the two, which in a metal leaves it uncertain by 5 to 20 meV per atom."], "structure": {"cell": {"a": 3.985}, "sites": [["Al", "4a", 0, 0, 0]], "relaxed_in": "r²SCANh", "starting_structure": "a measured one from the Crystallography Open Database", "before_relaxation": {"space_group": "Fm-3m", "cell": {"a": 4.05}, "sites": [["Al", "4a", 0, 0, 0]]}}, "values": {"volume_Å3_per_atom": 15.82, "density_g_per_cm3": 2.83, "formation_energy_eV_per_atom": 0.0, "band_gap_eV": 0.0, "magnetic_order": "none"}, "measured": ["Measured at 298 K: a = 4.050 Å (Straumanis, Journal of Applied Physics, 1949; COD 9012002). The relaxed volume is 4.7% smaller."], "notes_on_the_results": {"notes": ["Relaxed Al: space group Fm-3m, 1 atom in the primitive cell, 15.82 Å³ per atom, 2.83 g/cm³", "Neighbours: Al has 12 Al at 2.82 Å [cuboctahedron].", "Formation energy: 0.000 eV per atom, from fcc Al (space group Fm-3m).", "Magnetism: no moments.", "r²SCAN had relaxed the crystal to 15.91 Å³ per atom.", "Band gap (r²SCANh): none, so it is a metal."]}, "run_times": {"this_calculation": ["r²SCAN single point, 3 runs (1 atom): from 1 s (8×8×8 k-mesh, spin-polarised) to 1 s (14×14×14 k-mesh) on 4 vCPUs, summing to 3 s.", "r²SCAN relaxation, 2 runs (1 atom): 3 s (18×18×18 k-mesh, 3 steps) and 4 s (23×23×23 k-mesh, 4 steps) on 4 vCPUs (Intel Xeon).", "r²SCANh relaxation (1 atom, 14×14×14 k-mesh, 3 steps): 15 s on 16 vCPUs (AMD EPYC).", "Together these used 4.7 vCPU-minutes."]}}